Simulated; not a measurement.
{"formula": "Nb6Zn7", "space_group": "R-3m", "property": "dilute substitutional solute", "of": {"solute": "Mn"}, "method": {"name": "r²SCAN supercell, relaxed in a fixed cell and corrected for its strain", "program": "dft", "known_error": "In pure non-magnetic metals, plain r²SCAN missed 22 measured heats of solution by 0.13 eV on average and up to 0.5, 32 changes of volume by 0.6 Å³ and up to 3.8, with transition metals' the worst, and 18 bindings with a vacancy by 0.07 eV and up to 0.2, and all three heats at saturation were 0.3 to 0.7 eV too high; no compound was checked."}, "notes": ["One atom of Mn took the place of one of Zn or Nb in a supercell of 52 atoms that repeats every 10.1 Å, and the atoms were relaxed in the fixed cell. Each of five unlike sites was calculated.", "An element's sites are numbered in the order in which the structure lists them."], "structure": {"cell": {"a": 5.049, "c": 27.27}, "sites": [["Nb", "6c", 0, 0, 0.1648], ["Nb", "6c", 0, 0, 0.3508], ["Nb", "6c", 0, 0, 0.4554], ["Zn", "3a", 0, 0, 0], ["Zn", "18h", 0.1641, 0.8359, 0.7419]], "relaxed_in": "r²SCAN", "starting_structure": "a calculated one from the Materials Project"}, "values": {"replaces": "Zn", "site": ["Zn", "3a", 0, 0, 0], "heat_of_solution_from_its_element_eV": 0.09, "chemical_potential_of_the_replaced_atom_for_that_heat_from_its_element_eV": -0.38, "heat_of_solution_at_saturation_eV": 0.14, "change_of_volume_Å3_per_solute_atom": 1.3, "solute_moment_μB": 3.6}, "ground_state": {"method": "r²SCAN", "program": "dft", "energy_above_hull_meV_per_atom": 0, "magnetic_order": "none"}, "notes_on_the_results": {"notes": ["Its heat of solution on Zn1 is 0.09 eV, counted from antiferromagnetic δ-Mn (space group Im-3m, lower in r²SCAN than its usual form). That is for the growth of the host that favours the solute most, with a chemical potential, counted from the element at 0 K, of −0.38 eV for Zn, in equilibrium with elemental Nb. The heat would be 0.22 eV on Zn2, 0.41 eV on Nb1, 0.64 eV on Nb2 and 0.67 eV on Nb3, in the growth that favours each. So those differences needn't be site preferences. The Mn prefers the site of Zn1 to that of Nb1 by 0.41 eV where the host is grown poorest in Zn, and the site of Zn1 to that of Nb1 by 0.25 eV where it is poorest in Nb. At saturation the heat on Zn1 is 0.14 eV, with chemical potentials, counted from the elements at 0 K, of −0.06 eV for Mn and −0.38 eV for Zn, in equilibrium with elemental Nb and solid NbMn₂. The higher the heat at saturation, the less dissolves.", "With the Mn on Zn1, relaxing moves the nearest atoms: 6 Zn by 0.01 Å outwards; 6 Nb by 0.01 Å inwards. The Mn stays on the site, and as nearest neighbours has 6 Zn at 2.54 Å and 6 Nb at 2.95 Å. By the cell's stress and the host's bulk modulus, each atom of Mn would swell the crystal by 1.3 Å³, or 8% of a mean atom's volume. The Mn has a moment of 3.60 μB. A real solute's may fluctuate or be screened, which this calculation can't show, and its size and heat depend on it. The cell has a net moment of 3.38 μB, along the solute's. The host's largest moments, up to 0.13 μB, are on 2 Nb at 5.8 Å from the solute's site.", "On Zn2 the Mn would change the volume by +1.0 Å³, has a moment of 3.41 μB, and has 5 Zn at 2.50 to 2.57 Å and 7 Nb at 2.82 to 2.96 Å. On Nb1 it would change the volume by −2.3 Å³, has a moment of 3.91 μB, and has 6 Zn at 2.87 to 2.91 Å and 9 Nb at 2.92 to 3.17 Å. On Nb2 it would change the volume by −1.5 Å³, has a moment of 3.84 μB, and has 4 Nb at 2.88 to 3.07 Å and 12 Zn at 2.89 to 3.00 Å. On Nb3 it would change the volume by −4.5 Å³, has a moment of 3.14 μB, and has 2 Nb at 2.45 to 2.73 Å and 6 Zn at 2.76 Å.", "No site between the atoms was calculated. Each cell was relaxed again after the Mn had been pushed 0.3 Å off its place, so that no symmetry could hold it. That gained no more than 0.02 eV. A lower form may still have been missed. Zero-point motion and the entropy of vibrations are left out."]}, "run_times": {"this_property": ["Choice of a supercell: 2 s on 16 vCPUs (AMD EPYC).", "r²SCAN single point, 13 runs: from 12 s (13 atoms, 864 k-points) to 6.3 min (52 atoms, 6×6×6 k-mesh, spin-polarised) on 16 vCPUs (AMD EPYC), summing to 23 min.", "r²SCAN relaxation in a fixed cell, 20 runs (52 atoms, 25 k-points): from 13 s (4 steps) to 3.0 min (spin-polarised, 5 steps) on 16 vCPUs, summing to 25 min.", "Together these used 13 vCPU-hours.", "Its runs, timed or not, include those on the perfect crystal, but not any shared ones behind its elements' energies and its competing phases."]}}